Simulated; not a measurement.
{"formula": "NaNpI4", "space_group": "C2/m", "property": "electric field gradients and quadrupole couplings", "method": {"name": "r²SCAN+rVV10", "program": "dft", "known_error": "In our tests on 74 crystals, none a known magnet or with a U, 83 quadrupole couplings lay typically 10% from the measured ones, but small ones can be far off, and in four salts with nearly degenerate d orbitals Fe's Mössbauer splittings were mostly 1.6 to 3 times too large."}, "notes": ["The gradients are for atoms at rest. Vzz is the tensor's principal value of largest size. A coupling is the size of eQVzz/h, for the isotope's tabulated quadrupole moment Q (Stone, IAEA, INDC(NDS)-0833, 2021). A site's number counts its element's sites in the structure's order.", "Spin–orbit coupling is left out, which can move the gradients at and beside Np and I. In our tests it moved some heavy elements' by next to nothing, and Bi's in Bi₂Se₃ by over half.", "The gradients are those of the magnetic state, whose order, uneven filling of the orbitals or slight distortion can give a site a gradient or an asymmetry that the structure's symmetry forbids. Where it makes a site's atoms differ, the largest is given. An NQR line leaves out the hyperfine field of that order, which would split it.", "The remaining notes are on the crystal's structure and ground state.", "A partly filled 5f shell has several states in r²SCAN, and a calculation can end in one that is up to 0.1 eV per atom above the lowest, with another gap and another ranking of the magnetic orders.", "The ground state's moments on neptunium are the spins alone, without the orbital moments that spin–orbit coupling brings. The real moments on neptunium, and their order, may be quite different, or they may vanish.", "r²SCAN puts the filled 5f levels of neptunium too high and the empty ones too low, so the real gap may be much wider than r²SCAN's, as it was by 1.5 to 2 eV in our tests of three dioxides.", "With spin–orbit coupling a gap in r²SCAN+rVV10 is usually too narrow, so it needn't be nearer the real one than the gap without.", "r²SCAN+rVV10 can choose the wrong magnetic order, or give one to a crystal that really has none."], "caution": "The crystal's structure or ground state is in some doubt; see the notes after the results.", "values": {"sites": {"Na": {"Vzz_1e21_V_per_m2": 0.41, "asymmetry": 0.14, "isotope": "23Na", "quadrupole_coupling_size_MHz": 1.04, "highest_NQR_line_MHz": 0.522}, "Np": {"Vzz_1e21_V_per_m2": null}, "I1": {"Vzz_1e21_V_per_m2": -13.4, "asymmetry": 0.07, "Vzz_axis": "towards a neighbouring Na", "isotope": "127I", "quadrupole_coupling_size_MHz": 222, "highest_NQR_line_MHz": 66.6}, "I2": {"Vzz_1e21_V_per_m2": 6.14, "asymmetry": 0.6, "Vzz_axis": "towards a neighbouring Np", "isotope": "127I", "quadrupole_coupling_size_MHz": 102, "highest_NQR_line_MHz": 28.9}}}, "structure": {"cell": {"a": 15.88, "b": 4.537, "c": 7.765, "beta": 118.83}, "sites": [["Na", "2a", 0, 0, 0], ["Np", "2d", 0, 0.5, 0.5], ["I", "4i", 0.1312, 0, 0.4734], ["I", "4i", 0.3752, 0, 0.0507]], "relaxed_in": "r²SCAN+rVV10", "starting_structure": "a calculated one from the Alexandria database"}, "ground_state": {"method": "r²SCAN+rVV10", "program": "dft", "energy_above_hull_meV_per_atom": 43, "magnetic_order": "ferromagnetic", "kind_of_order_is_decided_in_this_method": false}, "notes_on_the_results": {"notes": ["In 10²¹ V/m², Vzz comes out as −18.0 (asymmetry 0.48) at Np. That isn't given as a value, since the f shell may be partly filled, and this calculation can't be relied on for which of its orbitals are filled.", "By Löwdin's projections, I1's p orbital along the axis of Vzz holds 1.84 electrons, and the two across it 1.72 each on average; I2's p orbital along the axis of Vzz holds 1.76 electrons, and the two across it 1.84 each on average. These counts move charge from anions to cations, so they compare only between sites with like neighbours, and to about 0.03 electron. In our tests an imbalance of under 0.2 electron followed the gradient poorly.", "The remaining notes are on the crystal's structure and ground state.", "The magnetic order is undecided, since the lowest states are too close to rank with confidence."]}, "run_times": {"this_property": ["r²SCAN+rVV10 single point with electric field gradients (6 atoms, 240 k-points, spin-polarised): 2.1 min on 16 vCPUs (Intel Xeon).", "r²SCAN+rVV10 single point (6 atoms, 240 k-points, spin-polarised): 2.4 min on 16 vCPUs (Intel Xeon).", "Together these used 73 vCPU-minutes."]}}